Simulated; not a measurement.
{"formula": "BaErCuS3", "space_group": "Cmcm", "property": "vacancy", "of": {"defect": "S vacancy", "site": ["S", "4c", 0, 0.9351, 0.25], "charge": 0}, "method": {"name": "r²SCAN supercell, relaxed in a fixed cell", "program": "our DFT code", "known_error": "In 25 pure metals the vacancy's energy was 0.3 eV from the measured one on average and up to 1.1 eV off, and five vacancies other than O's in compounds with a gap were 0.2 to 1.1 eV too low; no alloy or metallic compound was checked, and of magnetic compounds only two oxides, whose O vacancies were 0.3 and 0.9 eV too high."}, "notes": ["It is in a supercell of 60 atoms that repeats every 10.1 Å.", "The 4f electrons of Er are held in the core, so a vacancy's electrons or holes can't change their number here. If they do in the real crystal, the vacancy takes less energy.", "In the compound the chemical potential of S is at most its element's, and wherever it is lower, the vacancy costs less by as much.", "Only the neutral defect was calculated, though in a crystal with a gap a charged one may cost less.", "An element's sites are numbered in the order in which the structure lists them.", "The remaining notes are on the crystal's structure and ground state.", "Er is calculated as trivalent, with its 4f electrons held in the core, so their moment and levels are left out. Its PAW file is pslibrary's, regenerated with an added f projector that was set by agreement with VASP.", "r²SCAN puts Cu's and Ag's filled d levels too high, so such a compound's gap is typically 0.6 to 1.1 eV too narrow, and can close."], "caution": "The crystal's structure or ground state is in some doubt; see the notes after the results.", "structure": {"cell": {"a": 3.984, "b": 13.522, "c": 10.139}, "sites": [["Ba", "4c", 0, 0.256, 0.25], ["Er", "4a", 0, 0, 0], ["Cu", "4c", 0, 0.5322, 0.25], ["S", "4c", 0, 0.9351, 0.25], ["S", "8f", 0, 0.3696, 0.562]], "relaxed_in": "r²SCAN", "starting_structure": "a calculated one from the Materials Project"}, "values": {"formation_energy_with_its_atom_put_in_its_element_eV": 4.16, "the_same_with_no_atom_moved_eV": 4.62, "element_as": "orthorhombic S₈ (space group Fddd)", "change_of_net_moment_without_4f_moments_muB": 0.0}, "ground_state": {"method": "r²SCAN", "program": "our DFT code", "energy_above_hull_meV_per_atom": 0, "magnetic_order_without_4f_moments": "none"}, "notes_on_the_results": {"notes": ["Of the sites that DFT relaxed, the cheapest is S1.", "Relaxing moves the nearest atoms: 2 Cu by 0.57 Å inwards; 2 Er by 0.05 Å outwards. The only distance that shortens by 0.4 Å or more, to under 3.6 Å, is Cu–Cu, from 3.98 to 2.48 Å.", "The crystal's gap in r²SCAN is 1.39 eV, and the vacancy leaves no level deep in it, and no free electrons or holes. Its filled levels lie in the valence band or near it, so any electrons that it frees lie that low, which doesn't rule out a deep donor.", "A learned potential (PET-OMat) gave DFT its first guesses, and found no other low minimum by pushing the atoms around this vacancy. From the undistorted crystal, DFT reached the same energy. Also relaxed: S2, 0.15 eV higher (its largest move is Cu's 0.53 Å and its highest filled level lies about 0.6 eV above the valence band).", "The remaining notes are on the crystal's structure and ground state.", "Learned potentials relaxed some other structures of this formula and put them higher, and DFT didn't calculate them, so one may still be lower."]}, "run_times": {"this_property": ["The learned potential PET-OMat, relaxations of a supercell with a vacancy (59 atoms, 2 defect positions): 35 s on 16 vCPUs (Intel Xeon).", "Our DFT code, r²SCAN relaxation in a fixed cell, 5 runs (6 k-points): from 23 s (59 atoms, 4 steps) to 42 s (59 atoms, 6 steps) on 16 vCPUs, summing to 2.8 min.", "Our DFT code, r²SCAN single point, 11 runs (59 atoms): from 16 s (6 k-points) to 39 s (6 k-points, spin-polarised) on 16 vCPUs, summing to 5.8 min.", "Our DFT code, r²SCAN single point, 3 runs: from 5 s (12 atoms, 30 k-points) to 54 s (59 atoms, 6 k-points) on 4 vCPUs, summing to 72 s.", "Together these used 2.5 vCPU-hours.", "Its runs, timed or not, include those on the perfect crystal, but not any shared ones behind its element's energy."]}}